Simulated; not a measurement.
{"formula": "Sc2FeIr9", "space_group": "P4/mmm", "property": "Bader charges", "method": {"name": "r²SCAN, with Bader's analysis of the density", "program": "our DFT code", "known_error": "In our tests on over 100 crystals, our DFT code's and VASP's mean charges of an element differed by 0.01 e in the median, and by about 0.3 e at most, in perchlorates, where our DFT code's match a calculation with all the electrons."}, "notes": ["Sites are numbered by element in the order of the structure's list, and are given only where an element's atoms differ by 0.05 e or more.", "A Bader charge is not an oxidation state: in a salt it's usually smaller, and in an alloy it also counts how the atoms share the space.", "Our own script averages the atoms' charges, and gives any maximum of the density on a bond between two like atoms of a non-metal or metalloid to those atoms.", "Electrons between the atoms, as in an electride, count as an atom's unless the density has a maximum there.", "The values leave out spin–orbit coupling.", "The remaining notes are on the crystal's structure and ground state.", "r²SCAN puts the magnetic metals Cr, Fe and Co too low in energy beside many of their compounds, so one that has been made can seem unstable, most of all where that element is among its competing phases.", "r²SCAN can give a metal moments that are too large, or that the real one lacks, and can choose the wrong order."], "values": {"mean_charges_e": {"Sc": 1.64, "Fe": 0.92, "Ir": -0.47}, "charges_of_unlike_sites_e": {"Ir1": -0.29, "Ir2": -0.53, "Ir3": -0.56, "Ir4": -0.43}, "mean_basin_volumes_Å3": {"Sc": 8.6, "Fe": 9.1, "Ir": 16.6}}, "structure": {"cell": {"a": 3.876, "c": 11.685}, "sites": [["Sc", "2g", 0, 0, 0.3314], ["Fe", "1a", 0, 0, 0], ["Ir", "1c", 0.5, 0.5, 0], ["Ir", "2e", 0, 0.5, 0.5], ["Ir", "2h", 0.5, 0.5, 0.3309], ["Ir", "4i", 0, 0.5, 0.1577]], "relaxed_in": "r²SCAN", "starting_structure": "a calculated one from the Alexandria database"}, "ground_state": {"method": "r²SCAN", "program": "our DFT code", "energy_above_hull_meV_per_atom": 27, "magnetic_order": "antiferromagnetic"}, "run_times": {"this_property": ["Our DFT code, r²SCAN single point with Bader charges (24 atoms, 320 k-points, spin-polarised): 79 s on 16 vCPUs (AMD EPYC)."]}}